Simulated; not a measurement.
{"conductor": "Ru (hcp)", "boundary": "(20-21)[1-210] symmetric tilt boundary", "disorientation_deg": 31, "guest": "C", "series": ["The resistance that guests add to the (20-21)[1-210] symmetric tilt boundary of Ru (hcp)", "The resistance that C adds to conductors' grain boundaries"], "method": "Landauer transmission at zero bias between two semi-infinite perfect crystals, from plane-wave PAW DFT in our DFT code, in r²SCAN, PBEsol and LAK (the meta-GGA of Lebeda, Aschebrock and Kümmel), all on one structure. The junction's potential comes from a slab of 87 atoms, with about 15 Å or more of each crystal, k-points that span 38 Å or more, a Gaussian smearing of 0.1 eV and no search for lower electronic states. Each crystal's potential comes from a bulk run of its own. The plane waves fade out smoothly around 450 eV in r²SCAN, 390 eV in PBEsol and 570 eV in LAK. The conductance per area, G, is averaged over the electrons' energies at 300 K, with the atoms at rest, and is summed over 1,086 inequivalent k-points in r²SCAN, which the program refined. With G₁ and G₂ the perfect crystals' ballistic conductances, the specific resistance is 1/G − (1/G₁ + 1/G₂)/2, a formula that takes the arriving electrons' directions to be randomised. 1 fΩ m² is 10⁻¹⁵ Ω m². Those sizes and methods are of the cell with 4.18 guests per nm². The clean boundary has the same cutoffs, in its own repeat.", "structure_found_by": "The clean boundary is flat, ordered and at 0 K. 1,447 trials on interatomic potentials, ranked by the learned potential PET-MAD, proposed its forms. r²SCAN relaxed the best in a periodic bicrystal, whose boundaries are about 13 Å apart, and this is the lowest that ended soundly, or the simplest that ties with it. It was then set between two perfect crystals at r²SCAN's lattice, which were held at the offset of that bicrystal's grains, and r²SCAN relaxed the 19 Å between them again, in a slab with about 7 Å or more of each. At 1.39 guests per nm², a learned potential proposed the guest's sites, r²SCAN relaxed 13 of them, and the lowest sound one was taken. Each denser cell starts from that site in a smaller repeat, with no new search, so it needn't be the lowest form at its coverage, and whether it would form wasn't calculated. Every cell was relaxed as a bicrystal with guests at one of its two boundaries, whose grains could part and slide, and then between perfect crystals as the clean one was. The guests are an ordered array, and not a random one. The dilute guest had no moment over 0.1 μB, so no cell has spin.", "tests": "On 15 ordered grain boundaries in 11 conductors, 25 Å of each crystal in the slab changed the resistance by at most 0.5%. Relaxing a region about 10 Å thicker around each of those boundaries changed its resistance by at most 2%. As a second code, SIESTA with TBtrans repeated 200 of our smaller ordered boundaries in PBEsol, on the same structures and by the same formula. Of those, 95 had a guest, and 183 were drawn at random. It gave no result on 2 more. Our DFT code's whole resistance differed from SIESTA's by a median 1.3%, and by at most 20%. In seven null tests, in which the guest was the host's own atom in a shaken supercell, the resistance came within 1.5% of the clean boundary's, and our margin for a real change is twice that. Without the refined run, what the guests add in the main method moved by a median 0.2% of the clean boundary's resistance, and by at most 3%, in 51 cells of 19 cases. A null test at copper's coherent twin was then 3.6% off, so without that run the margin is 7% at a boundary that reflects under a tenth.", "lab_check": "We found no usable measurement of what a known amount of an impurity adds to a boundary's resistance. On elemental metals' clean boundaries this method missed its lab check, as in earlier studies, since real polycrystals resisted up to several times as much.", "the_dilute_site": {"about": "In r²SCAN, PBEsol and RPBE, on r²SCAN's structures, scaled to each method's lattice, at a fixed length and at 0 K. A negative energy favours the boundary over the guest's lowest site in the bulk. In 20 tests, twice the area moved such an energy by about 0.04 eV on average (3 to 6% of the mean size), and by 0.2 eV at most. The lab check above isn't of these energies.", "sort": "an added atom", "distance_from_the_boundary's_plane_A": 0.0, "segregation_energy_eV": {"r²SCAN": -1.26, "PBEsol": -1.34, "RPBE": -1.15}}, "by_coverage": [{"guests_per_nm2": 1.39, "guests'_spacing_along_their_rows_and_between_those_A": [8.1, 8.9], "doubts": ["Some of these results are doubtful; see the notes after them."], "results": {"r²SCAN": {"specific_resistance_fOhm_m2": 0.432, "conductance_per_fOhm_m2": 0.9108, "perfect_crystal's_ballistic_conductance_per_fOhm_m2": 1.5, "percent_of_channels_reflected": 39.4, "program's_estimate_of_the_k_sum's_error_in_the_conductance_percent": 0.7}, "PBEsol": {"specific_resistance_fOhm_m2": 0.436, "conductance_per_fOhm_m2": 0.9043, "perfect_crystal's_ballistic_conductance_per_fOhm_m2": 1.49, "percent_of_channels_reflected": 39.5, "program's_estimate_of_the_k_sum's_error_in_the_conductance_percent": 0.7}, "LAK": {"specific_resistance_fOhm_m2": 0.432, "conductance_per_fOhm_m2": 0.9119, "perfect_crystal's_ballistic_conductance_per_fOhm_m2": 1.51, "percent_of_channels_reflected": 39.4, "program's_estimate_of_the_k_sum's_error_in_the_conductance_percent": 0.7}}, "clean_boundary's_specific_resistance_fOhm_m2": {"r²SCAN": 0.466, "PBEsol": 0.472, "LAK": 0.466}, "added_resistance_fOhm_m2": {"r²SCAN": -0.034, "PBEsol": -0.036, "LAK": -0.034}, "added_as_percent_of_the_clean": {"r²SCAN": -7, "PBEsol": -8, "LAK": -7}, "agreement": "All 3 methods with a value have it lower the resistance, by 7% to 8%.", "in_r²SCAN": {"guest's_neighbours_within_1.25_times_its_shortest_bonds_A": {"Ru": [2.05, 2.05, 2.05, 2.05, 2.06, 2.06]}, "widening_over_the_clean_boundary_A": 0.06, "grains'_slide_from_the_start_A": 0.0, "largest_change_in_a_distance_under_3.5_A_from_the_start_A": 0.01, "guest's_Bader_charge_e": -0.86}, "notes_on_the_results": {"doubts": ["In r²SCAN and PBEsol and LAK this cell or the clean one lacks the second, refined self-consistent run, so their difference is less sure.", "In the transmission's longer slab r²SCAN leaves a force of 0.17 eV/Å on a relaxed atom."]}}, {"guests_per_nm2": 4.18, "guests'_spacing_along_their_rows_and_between_those_A": [2.7, 8.8], "doubts": ["Some of these results are doubtful; see the notes after them."], "results": {"r²SCAN": {"specific_resistance_fOhm_m2": 0.514, "conductance_per_fOhm_m2": 0.848, "perfect_crystal's_ballistic_conductance_per_fOhm_m2": 1.5, "percent_of_channels_reflected": 43.6, "program's_estimate_of_the_k_sum's_error_in_the_conductance_percent": 0.7}, "PBEsol": {"specific_resistance_fOhm_m2": 0.518, "conductance_per_fOhm_m2": 0.8425, "perfect_crystal's_ballistic_conductance_per_fOhm_m2": 1.5, "percent_of_channels_reflected": 43.7, "program's_estimate_of_the_k_sum's_error_in_the_conductance_percent": 0.7}, "LAK": {"specific_resistance_fOhm_m2": 0.516, "conductance_per_fOhm_m2": 0.8476, "perfect_crystal's_ballistic_conductance_per_fOhm_m2": 1.51, "percent_of_channels_reflected": 43.8, "program's_estimate_of_the_k_sum's_error_in_the_conductance_percent": 0.8}}, "clean_boundary's_specific_resistance_fOhm_m2": {"r²SCAN": 0.466, "PBEsol": 0.472, "LAK": 0.466}, "added_resistance_fOhm_m2": {"r²SCAN": 0.048, "PBEsol": 0.046, "LAK": 0.05}, "added_as_percent_of_the_clean": {"r²SCAN": 10, "PBEsol": 10, "LAK": 11}, "agreement": "All 3 methods with a value have it raise the resistance, by 10% to 11%.", "in_r²SCAN": {"guest's_neighbours_within_1.25_times_its_shortest_bonds_A": {"Ru": [2.05, 2.05, 2.06, 2.06, 2.06, 2.06]}, "widening_over_the_clean_boundary_A": 0.17, "grains'_slide_from_the_start_A": 0.01, "largest_change_in_a_distance_under_3.5_A_from_the_start_A": 0.14, "guest's_Bader_charge_e": -0.81}, "notes_on_the_results": {"doubts": ["In r²SCAN and PBEsol and LAK this cell or the clean one lacks the second, refined self-consistent run, so their difference is less sure.", "In the transmission's longer slab r²SCAN leaves a force of 0.15 eV/Å on a relaxed atom."]}}], "the_boundary": {"about": "In r²SCAN, for the clean boundary in the periodic bicrystal. A bond joins atoms within 3.24 Å. An atom is disturbed if its neighbours lie, as a root mean square, over a tenth of the shortest bond from their places in either grain.", "lattice_constants_A": [2.704, 2.704, 4.262], "energy_J_m2": 1.03, "excess_volume_A3_per_A2": 0.12, "repeat's_area_A2": 23.9, "the_boundary's_plane_is": "a mirror", "disturbed_atoms_per_nm2": 25.1, "net_bonds_missing_per_nm2": 12.5, "shortest_distances_A": {"bicrystal": {"Ru–Ru": 2.35}, "bulk": {"Ru–Ru": 2.64}}}, "structure_at_4.18_guests_per_nm2": {"guest's_place_among_the_atoms_between_counted_from_0": 18, "repeat_in_the_plane_A": [[2.7041, 0.0, 0.0], [-1.352, 8.8405, 0.0]], "lower_crystal": {"fills_the_heights_below_A": 2.881, "vectors_A": [[-2.7041, 0.0, 0.0], [-1.3521, -8.8405, 0.0], [0.0, -4.1101, 1.1291]], "atoms_A": [["Ru", -1.351, 9.458, 4.481], ["Ru", 0.001, 7.61, 5.798]]}, "atoms_between_A": [["Ru", 0.001, 4.727, 3.36], ["Ru", 1.353, 6.987, 3.54], ["Ru", 0.001, 0.614, 4.476], ["Ru", 1.353, 2.876, 4.667], ["Ru", 1.353, 5.344, 5.611], ["Ru", 0.001, 7.608, 5.805], ["Ru", 1.353, 1.236, 6.736], ["Ru", 0.001, 3.497, 6.918], ["Ru", 0.001, 5.977, 7.874], ["Ru", 1.353, 8.23, 8.051], ["Ru", 0.001, 1.838, 8.985], ["Ru", 1.353, 4.132, 9.166], ["Ru", 1.353, 6.624, 10.15], ["Ru", 0.0, 8.825, 10.349], ["Ru", 1.352, 2.425, 11.264], ["Ru", 0.0, 4.796, 11.337], ["Ru", 0.0, 0.495, 12.619], ["Ru", 0.0, 7.111, 12.619], ["C", 0.0, 3.197, 12.619], ["Ru", -0.001, 4.796, 13.901], ["Ru", 1.352, 2.425, 13.973], ["Ru", 0.0, 8.825, 14.889], ["Ru", 1.352, 6.624, 15.087], ["Ru", 1.351, 4.132, 16.071], ["Ru", -0.001, 1.839, 16.253], ["Ru", 1.351, 8.23, 17.186], ["Ru", -0.001, 5.977, 17.364], ["Ru", -0.001, 3.497, 18.32], ["Ru", 1.351, 1.237, 18.501], ["Ru", -0.001, 7.609, 19.432], ["Ru", 1.351, 5.345, 19.627], ["Ru", 1.351, 2.877, 20.57], ["Ru", -0.001, 0.615, 20.762], ["Ru", 1.351, 6.988, 21.698], ["Ru", -0.001, 4.727, 21.877]], "upper_crystal": {"fills_the_heights_above_A": 22.356, "vectors_A": [[2.7041, 0.0, 0.0], [1.3521, 8.8405, 0.0], [0.0, 4.1101, 1.1291]], "atoms_A": [["Ru", -0.001, 7.61, 19.44], ["Ru", -1.353, 9.459, 20.757]]}}, "run_times": ["r²SCAN relaxation between two leads, in our DFT code (58 atoms): 13 s on one H200.", "r²SCAN relaxation of a bicrystal and its third vector, in our DFT code, 2 runs (132 to 133 atoms): 54 to 141 s each on 32 vCPUs (AMD EPYC).", "r²SCAN relaxation between two leads, in our DFT code, 2 runs (59 to 175 atoms): 71 to 392 s each on 32 vCPUs (AMD EPYC, Intel Xeon).", "r²SCAN transmission in our DFT code, 3 runs (86 to 259 atoms): 397 to 10,073 s each on 32 vCPUs (AMD EPYC, AMD EPYC 9755).", "PBEsol transmission in our DFT code, 3 runs (86 to 259 atoms): 1,218 to 6,386 s each on 32 vCPUs (AMD EPYC 9755, Intel Xeon).", "LAK transmission in our DFT code, in which at least one calculation stopped for want of memory (259 atoms): 570 s on 32 vCPUs (AMD EPYC).", "LAK transmission in our DFT code (259 atoms): 447 s on one H100.", "LAK transmission in our DFT code, 2 runs (86 to 87 atoms): 1,149 to 2,266 s each on 32 vCPUs (AMD EPYC, AMD EPYC 9755).", "r²SCAN relaxation of a bicrystal and its third vector, in our DFT code, 2 runs (44 to 45 atoms): 72 to 81 s each on 16 vCPUs (AMD EPYC, Intel Xeon)."]}